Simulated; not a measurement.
{"series": "Atoms on a site of S, beside a vacancy on a site of S across the layer, in monolayer WS₂", "what_changes": "what is put in", "about": "These values are gathered from the members' own records, and the series may have further members that aren't given here. A pair of members is compared in the methods that have both. The methods disagree on it if two put it in opposite orders, each by more than any stated margin, and it's otherwise too close to tell if one is within that margin. Signs are counted likewise. A percentage is null where the mean size is within the margin. Agreement between methods doesn't show that they're right.", "quantities": [{"quantity": "the neutral defect's formation energy, with every element from its own phase, in eV", "methods_and_checks": ["Plane-wave DFT, of single defects or pairs in free-standing monolayers, in cells of 72 to 252 sites at Γ, with no spin–orbit coupling. Each charge's lowest shape and spin was searched for, and charged cells are corrected to a lone defect. HSE06, r²SCAN+rVV10 and rev-vdW-DF2 are relaxed on their own lattices. The screened hybrid, whose exact exchange follows the sheet's screening, is a single point on HSE06's structure. X_Y is X on a site of Y, v a vacancy, ad an adatom and i an interstitial. The levels missed their lab check, by about 15% of the gap against 12 that were measured on substrates, and ordered those no better than chance. HSE06's type of doping was right in 24 of 26 cases. No formation energy was checked against a measurement."], "members": [{"member": "v_S–v_S(across)", "HSE06": 5.94, "r²SCAN+rVV10": 5.97, "rev-vdW-DF2": 5.67}, {"member": "H_S–v_S(across)", "HSE06": 5.75, "r²SCAN+rVV10": 5.77, "rev-vdW-DF2": 5.6}, {"member": "C_S–v_S(across)", "HSE06": 5.74, "r²SCAN+rVV10": 5.68, "rev-vdW-DF2": 5.52}, {"member": "N_S–v_S(across)", "HSE06": 4.59, "r²SCAN+rVV10": 4.31, "rev-vdW-DF2": 4.22}, {"member": "F_S–v_S(across)", "note": "At the charge 0 the same atoms were 0.2 eV lower as another defect, in HSE06, which isn't counted.", "HSE06": 2.97, "r²SCAN+rVV10": 2.62, "rev-vdW-DF2": 2.67}, {"member": "Si_S–v_S(across)", "HSE06": 6.93, "r²SCAN+rVV10": 6.98, "rev-vdW-DF2": 6.65}, {"member": "P_S–v_S(across)", "HSE06": 5.07, "r²SCAN+rVV10": 5.12, "rev-vdW-DF2": 4.96}, {"member": "Cl_S–v_S(across)", "HSE06": 4.23, "r²SCAN+rVV10": 3.96, "rev-vdW-DF2": 3.91}, {"member": "As_S–v_S(across)", "HSE06": 5.56, "r²SCAN+rVV10": 5.62, "rev-vdW-DF2": 5.48}, {"member": "Se_S–v_S(across)", "HSE06": 3.52, "r²SCAN+rVV10": 3.62, "rev-vdW-DF2": 3.5}, {"member": "Br_S–v_S(across)", "HSE06": 4.74, "r²SCAN+rVV10": 4.77, "rev-vdW-DF2": 4.68}, {"member": "Te_S–v_S(across)", "HSE06": 4.45, "r²SCAN+rVV10": 4.58, "rev-vdW-DF2": 4.39}, {"member": "W_S–v_S(across)", "HSE06": 9.74, "r²SCAN+rVV10": 9.79, "rev-vdW-DF2": 9.27}], "agreement": {"margin": 0.1, "all methods": {"on_each_member's_sign": {"agree": 13, "disagree": 0}, "on_each_pair's_order": {"agree": 74, "disagree": 1, "too_close_to_tell": 3}}, "r²SCAN+rVV10 against HSE06": {"on_each_member's_sign": {"agree": 13, "disagree": 0}, "on_each_pair's_order": {"agree": 75, "disagree": 1, "too_close_to_tell": 2}, "mean_difference": -0.0338, "mean_absolute_difference_as_percent_of_the_mean_size": 2.1, "mean_absolute_difference_in_changes_between_members_as_percent_of_their_mean_size": 9.1}, "rev-vdW-DF2 against HSE06": {"on_each_member's_sign": {"agree": 13, "disagree": 0}, "on_each_pair's_order": {"agree": 74, "disagree": 1, "too_close_to_tell": 3}, "mean_difference": -0.208, "mean_absolute_difference_as_percent_of_the_mean_size": 3.9, "mean_absolute_difference_in_changes_between_members_as_percent_of_their_mean_size": 9.0}}}, {"quantity": "the (+1/0) level, in eV above the middle of each method's own gap", "methods_and_checks": ["Plane-wave DFT, of single defects or pairs in free-standing monolayers, in cells of 72 to 252 sites at Γ, with no spin–orbit coupling. Each charge's lowest shape and spin was searched for, and charged cells are corrected to a lone defect. HSE06, r²SCAN+rVV10 and rev-vdW-DF2 are relaxed on their own lattices. The screened hybrid, whose exact exchange follows the sheet's screening, is a single point on HSE06's structure. X_Y is X on a site of Y, v a vacancy, ad an adatom and i an interstitial. The levels missed their lab check, by about 15% of the gap against 12 that were measured on substrates, and ordered those no better than chance. HSE06's type of doping was right in 24 of 26 cases. No formation energy was checked against a measurement."], "members": [{"member": "v_S–v_S(across)", "note": "No such level was found in or near the gap."}, {"member": "H_S–v_S(across)", "note": "HSE06's gap is 2.36 eV.", "HSE06": -0.47, "screened hybrid": -0.45, "r²SCAN+rVV10": -0.44, "rev-vdW-DF2": -0.44}, {"member": "C_S–v_S(across)", "note": "HSE06's gap is 2.36 eV.", "HSE06": -1.39, "screened hybrid": -1.34, "r²SCAN+rVV10": -1.26, "rev-vdW-DF2": -1.25}, {"member": "N_S–v_S(across)", "note": "HSE06's gap is 2.36 eV.", "HSE06": -0.38, "screened hybrid": -0.37, "r²SCAN+rVV10": -0.36, "rev-vdW-DF2": -0.36}, {"member": "F_S–v_S(across)", "note": "HSE06's gap is 2.36 eV. At the charge 0 the same atoms were 0.2 eV lower as another defect, in HSE06, which isn't counted.", "HSE06": -0.25, "screened hybrid": -0.23, "r²SCAN+rVV10": -0.22, "rev-vdW-DF2": -0.21}, {"member": "Si_S–v_S(across)", "note": "HSE06's gap is 2.36 eV. At the charge +1 the carrier is lower when spread over the cell in HSE06 and r²SCAN+rVV10, where a higher state that holds it is counted.", "HSE06": -1.63, "screened hybrid": -1.56, "r²SCAN+rVV10": -1.56, "rev-vdW-DF2": -1.34}, {"member": "P_S–v_S(across)", "note": "HSE06's gap is 2.36 eV.", "HSE06": -1.21, "screened hybrid": -1.19, "r²SCAN+rVV10": -1.13, "rev-vdW-DF2": -1.13}, {"member": "Cl_S–v_S(across)", "note": "HSE06's gap is 2.36 eV.", "HSE06": -0.25, "screened hybrid": -0.24, "r²SCAN+rVV10": -0.23, "rev-vdW-DF2": -0.22}, {"member": "As_S–v_S(across)", "note": "HSE06's gap is 2.36 eV. The defect overlaps its images, so this value depends on the cell's size. In r²SCAN+rVV10 it moves by -0.17 eV from Γ to the zone's boundary.", "HSE06": -1.48, "screened hybrid": -1.39, "r²SCAN+rVV10": -1.26, "rev-vdW-DF2": -1.11}, {"member": "Se_S–v_S(across)", "note": "No such level was found in or near the gap."}, {"member": "Br_S–v_S(across)", "note": "HSE06's gap is 2.36 eV.", "HSE06": -0.25, "screened hybrid": -0.24, "r²SCAN+rVV10": -0.23, "rev-vdW-DF2": -0.22}, {"member": "Te_S–v_S(across)", "note": "No such level was found in or near the gap."}, {"member": "W_S–v_S(across)", "note": "HSE06's gap is 2.36 eV.", "HSE06": -0.59, "screened hybrid": -0.57, "r²SCAN+rVV10": -0.58, "rev-vdW-DF2": -0.63}], "agreement": {"margin": 0.1, "all methods": {"on_each_member's_sign": {"agree": 10, "disagree": 0}, "on_each_pair's_order": {"agree": 38, "disagree": 0, "too_close_to_tell": 7}}, "screened hybrid against HSE06": {"on_each_member's_sign": {"agree": 10, "disagree": 0}, "on_each_pair's_order": {"agree": 40, "disagree": 0, "too_close_to_tell": 5}, "mean_difference": 0.032, "mean_absolute_difference_as_percent_of_the_mean_size": 4.1, "mean_absolute_difference_in_changes_between_members_as_percent_of_their_mean_size": 4.6}, "r²SCAN+rVV10 against HSE06": {"on_each_member's_sign": {"agree": 10, "disagree": 0}, "on_each_pair's_order": {"agree": 40, "disagree": 0, "too_close_to_tell": 5}, "mean_difference": 0.063, "mean_absolute_difference_as_percent_of_the_mean_size": 8.0, "mean_absolute_difference_in_changes_between_members_as_percent_of_their_mean_size": 10.6}, "rev-vdW-DF2 against HSE06": {"on_each_member's_sign": {"agree": 10, "disagree": 0}, "on_each_pair's_order": {"agree": 38, "disagree": 0, "too_close_to_tell": 7}, "mean_difference": 0.099, "mean_absolute_difference_as_percent_of_the_mean_size": 13.5, "mean_absolute_difference_in_changes_between_members_as_percent_of_their_mean_size": 21.4}}}, {"quantity": "the (0/-1) level, in eV above the middle of each method's own gap", "methods_and_checks": ["Plane-wave DFT, of single defects or pairs in free-standing monolayers, in cells of 72 to 252 sites at Γ, with no spin–orbit coupling. Each charge's lowest shape and spin was searched for, and charged cells are corrected to a lone defect. HSE06, r²SCAN+rVV10 and rev-vdW-DF2 are relaxed on their own lattices. The screened hybrid, whose exact exchange follows the sheet's screening, is a single point on HSE06's structure. X_Y is X on a site of Y, v a vacancy, ad an adatom and i an interstitial. The levels missed their lab check, by about 15% of the gap against 12 that were measured on substrates, and ordered those no better than chance. HSE06's type of doping was right in 24 of 26 cases. No formation energy was checked against a measurement."], "members": [{"member": "v_S–v_S(across)", "note": "HSE06's gap is 2.36 eV.", "HSE06": 0.73, "screened hybrid": 0.73, "r²SCAN+rVV10": 0.73, "rev-vdW-DF2": 0.73}, {"member": "H_S–v_S(across)", "note": "HSE06's gap is 2.36 eV.", "HSE06": 0.56, "screened hybrid": 0.59, "r²SCAN+rVV10": 0.57, "rev-vdW-DF2": 0.49}, {"member": "C_S–v_S(across)", "note": "HSE06's gap is 2.36 eV.", "HSE06": 0.76, "screened hybrid": 0.76, "r²SCAN+rVV10": 0.75, "rev-vdW-DF2": 0.76}, {"member": "N_S–v_S(across)", "note": "HSE06's gap is 2.36 eV.", "HSE06": 0.52, "screened hybrid": 0.5, "r²SCAN+rVV10": 0.51, "rev-vdW-DF2": 0.37}, {"member": "F_S–v_S(across)", "note": "HSE06's gap is 2.36 eV. At the charge 0 the same atoms were 0.2 eV lower as another defect, in HSE06, which isn't counted.", "HSE06": 0.88, "screened hybrid": 0.9, "r²SCAN+rVV10": 0.87, "rev-vdW-DF2": 0.76}, {"member": "Si_S–v_S(across)", "note": "HSE06's gap is 2.36 eV.", "HSE06": 0.18, "screened hybrid": 0.14, "r²SCAN+rVV10": 0.18, "rev-vdW-DF2": 0.21}, {"member": "P_S–v_S(across)", "note": "HSE06's gap is 2.36 eV.", "HSE06": -0.2, "screened hybrid": -0.18, "r²SCAN+rVV10": -0.16, "rev-vdW-DF2": -0.25}, {"member": "Cl_S–v_S(across)", "note": "HSE06's gap is 2.36 eV. At the charge -1, r²SCAN+rVV10 has another shape or spin than HSE06, and rev-vdW-DF2 starts from that.", "HSE06": 0.92, "screened hybrid": 0.94, "r²SCAN+rVV10": 0.9, "rev-vdW-DF2": 0.79}, {"member": "As_S–v_S(across)", "note": "HSE06's gap is 2.36 eV.", "HSE06": -0.43, "screened hybrid": -0.42, "r²SCAN+rVV10": -0.4, "rev-vdW-DF2": -0.47}, {"member": "Se_S–v_S(across)", "note": "HSE06's gap is 2.36 eV.", "HSE06": 0.83, "screened hybrid": 0.83, "r²SCAN+rVV10": 0.83, "rev-vdW-DF2": 0.83}, {"member": "Br_S–v_S(across)", "note": "HSE06's gap is 2.36 eV. At the charge -1, r²SCAN+rVV10 has another shape or spin than HSE06, and rev-vdW-DF2 starts from that.", "HSE06": 0.91, "screened hybrid": 0.93, "r²SCAN+rVV10": 0.9, "rev-vdW-DF2": 0.79}, {"member": "Te_S–v_S(across)", "note": "HSE06's gap is 2.36 eV.", "HSE06": 0.83, "screened hybrid": 0.83, "r²SCAN+rVV10": 0.83, "rev-vdW-DF2": 0.83}, {"member": "W_S–v_S(across)", "note": "HSE06's gap is 2.36 eV.", "HSE06": 0.85, "screened hybrid": 0.83, "r²SCAN+rVV10": 0.81, "rev-vdW-DF2": 0.84}], "agreement": {"margin": 0.1, "all methods": {"on_each_member's_sign": {"agree": 13, "disagree": 0}, "on_each_pair's_order": {"agree": 49, "disagree": 0, "too_close_to_tell": 29}}, "screened hybrid against HSE06": {"on_each_member's_sign": {"agree": 13, "disagree": 0}, "on_each_pair's_order": {"agree": 55, "disagree": 0, "too_close_to_tell": 23}, "mean_difference": 0.00308, "mean_absolute_difference_as_percent_of_the_mean_size": 2.3, "mean_absolute_difference_in_changes_between_members_as_percent_of_their_mean_size": 4.9}, "r²SCAN+rVV10 against HSE06": {"on_each_member's_sign": {"agree": 13, "disagree": 0}, "on_each_pair's_order": {"agree": 55, "disagree": 0, "too_close_to_tell": 23}, "mean_difference": -0.00154, "mean_absolute_difference_as_percent_of_the_mean_size": 2.1, "mean_absolute_difference_in_changes_between_members_as_percent_of_their_mean_size": 4.8}, "rev-vdW-DF2 against HSE06": {"on_each_member's_sign": {"agree": 13, "disagree": 0}, "on_each_pair's_order": {"agree": 50, "disagree": 0, "too_close_to_tell": 28}, "mean_difference": -0.0508, "mean_absolute_difference_as_percent_of_the_mean_size": 8.4, "mean_absolute_difference_in_changes_between_members_as_percent_of_their_mean_size": 15.2}}}]}